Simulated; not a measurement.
{"formula": "GaSb", "space_group": "F-43m", "property": "a dopant's or impurity's charge states, levels and formation energy", "of": {"defect": "interstitial Zn"}, "series": ["Guests between the atoms in GaSb (F-43m)", "Zn between the atoms in different crystals"], "results": {"r²SCAN+rVV10": {"method": {"name": "r²SCAN+rVV10 supercell at one k-point, searched from several starting structures in PBEsol, with more supplied afterwards, corrected for its size, and set against HSE06's band edges, with the energies of the states that are stable or nearly so from a larger supercell of 128 atoms at four k-points", "program": "VASP 6.6.1 for the supercells and the alignment of the band edges, and our DFT code for the host's permittivities, gap in HSE06 and competing phases, with our own scripts for the search, the relaxations and the size correction", "known_error": "As it's run here, against 10 measured levels of interstitials (all in Si or Ge), this method was 0.08 eV off on average, or 7% of the gap (18% at worst), where guessing mid-gap is 27% off. Any that it didn't find in the gap (2) count as at its edge. That passed our mark. The tests of the method as it's run here weren't blind: the calculation, and our rules for which values count, were refined after results on those cases had been seen, though nothing was fitted to them. Formation energies were checked only for 8 interstitial 3d metals in Si, and were 0.43 eV (16%) from measured ones on average, and mostly too low.", "formation_energies": "They are VASP's, all shifted by under 0.01 eV, which is our DFT code's difference from it on single points at a charge of 0, each with its own elements. That is because VASP's PAW files here are lighter."}, "values": {"host_band_gap_in_HSE06_eV": 0.88, "stable_charges": [0], "transition_levels": [], "formation_energy_with_fermi_level_at_valence_band_top_eV": {"+2": 1.6, "+1": 1.8, "0": 1.5}, "formation_energy_with_fermi_level_in_mid_gap_eV": 1.5, "growth_for_these_energies": {"favours_the_defect": "most", "chemical_potentials_from_elements_at_0_K_eV": {"Zn": 0.0}, "in_equilibrium_with": ["elemental Zn"]}}, "bader_charges": {"method": "Bader's partition of r²SCAN+rVV10's density in our DFT code, on VASP's structures and spins, in units of e. They are usually much smaller than formal charges.", "by_the_cell's_charge": {"0": {"guest": 0.28, "nearest_neighbours": [{"element": "Ga", "count": 1, "mean_charge": 0.21, "in_the_perfect_crystal": 0.37}, {"element": "Sb", "count": 4, "mean_charge": -0.39, "in_the_perfect_crystal": -0.37}]}}}, "second_code": {"method": "Our DFT code repeated the stable states in r²SCAN+rVV10 as single points on VASP's structures and spins, with its own PAW files and its own energies of the elements. It then searched each for a lower electronic state, with the spin free and the atoms held. The structures, the band edges, any change in a larger supercell and any hydrogen-like estimate are taken from the first calculation, so those aren't checked.", "formation_energy_from_the_elements_in_mid_gap": {"VASP_eV": 1.5, "dft_eV": 1.5, "difference_as_percent": -0.3}, "search_by_charge": {"0": "It found no state more than 0.05 eV lower."}}}, "HSE06": {"method": {"name": "HSE06 supercell at one k-point, with the atoms relaxed from where r²SCAN+rVV10 left them after a search in PBEsol, and from the structures that were supplied afterwards, and corrected for its size, with r²SCAN+rVV10's changes of energy in a larger supercell of 128 atoms at four k-points", "program": "Our DFT code, after the semilocal runs in VASP 6.6.1, with our own scripts for the search, the relaxations and the size correction", "known_error": "As it's run here, against 9 measured levels of interstitials (all in Si or Ge), this method was 0.13 eV off on average, or 12% of the gap (28% at worst), where guessing mid-gap is 26% off. Any that it didn't find in the gap (2) count as at its edge. That missed our pass mark, since it lacked over a fifth of the levels. It gave no value for 1 more. The tests of the method as it's run here weren't blind: the calculation, and our rules for which values count, were refined after results on those cases had been seen, though nothing was fitted to them."}, "values": {"host_band_gap_eV": 0.88, "stable_charges": [0], "transition_levels": []}}, "DD-RSH-CAM": {"method": {"name": "DD-RSH-CAM supercell at one k-point, with the atoms relaxed from where r²SCAN+rVV10 left them after a search in PBEsol, and from the structures that were supplied afterwards, and corrected for its size, with r²SCAN+rVV10's changes of energy in a larger supercell of 128 atoms at four k-points", "program": "Our DFT code, after the semilocal runs in VASP 6.6.1, with our own scripts for the search, the relaxations and the size correction", "known_error": "As it's run here, against 9 measured levels of interstitials (all in Si or Ge), this method was 0.23 eV off on average, or 20% of the gap (54% at worst), and mostly too high, where guessing mid-gap is 26% off. Any that it didn't find in the gap (2) count as at its edge. That missed our pass mark, since it lacked over a fifth of the levels. It gave no value for 1 more. The tests of the method as it's run here weren't blind: the calculation, and our rules for which values count, were refined after results on those cases had been seen, though nothing was fitted to them."}, "values": {"host_band_gap_eV": 1.01, "stable_charges": [0], "further_charges_may_be_stable": true, "transition_levels": []}}}, "agreement": "The functionals r²SCAN+rVV10, HSE06 and DD-RSH-CAM agree that this defect stays neutral, with no donor or acceptor level. Further charges may be stable in DD-RSH-CAM. These results aren't independent: they share the structures that were supplied, the hybrids otherwise start from r²SCAN+rVV10's structures and spins, or from each other's, and try no other charge, and r²SCAN+rVV10 takes HSE06's band edges.", "formation_energy_from_the_elements_in_mid_gap": {"about": "The guest comes from its element at 0 K, and any atom that it replaces returns to its own, so no compound limits their chemical potentials. The Fermi level is in the middle of HSE06's gap, and each method has its own lowest charge there. The elements have r²SCAN's structures and magnetic orders in each method, but for weak moments and moves worth under 0.05 eV, and any change that r²SCAN found in a larger supercell is added in each. Unless it's noted otherwise, the r²SCAN and rev-vdW-DF2 values are VASP's, shifted by our DFT code's difference from it on single points in r²SCAN. The HSE06 value comes from the same code and supercells as its levels, with no dispersion forces. The rev-vdW-DF2 value comes from single points in VASP on r²SCAN's structures and spins, at each charge within 0.5 eV of the lowest in r²SCAN. HSE06's and rev-vdW-DF2's formation energies haven't been checked against measurements.", "r²SCAN+rVV10": {"program": "VASP, shifted towards our DFT code", "charge": 0, "energy_eV": 1.5}, "HSE06": {"program": "our DFT code", "charge": 0, "energy_eV": 1.51, "by_charge_with_fermi_level_at_valence_band_top_eV": {"0": 1.51}}, "rev-vdW-DF2": {"program": "VASP, shifted towards our DFT code", "charge": 0, "energy_eV": 1.26}, "agreement": {"on_the_sign": "they agree", "spread_eV": 0.25, "spread_as_percent_of_the_mean_size": 18}}, "explaining_quantities": {"about": "These are for the first supercell, and the charges that came out stable, except those whose energy is only an estimate. Each functional relaxes from the last one's structure, and stops once it's predicted to gain under 8 meV more (16 in r²SCAN, after its first step), so distances may be a few hundredths of an Å off its own minimum, or still the last one's. One k-point can split bonds that should be equal, by as much as 6% for a soft centre in a narrow gap, and so a splitting of that size doesn't show a real distortion. A guest's move off its site may be false too. Orbitals are Kohn–Sham ones at the supercell's one k-point, which misses the band edges, and count from that functional's own valence-band top with no correction for the cell's charge, so they aren't transition levels. The nearest atoms needn't all be bonded.", "host_band_edges_on_r²SCAN+rVV10's_structure_with_the_mean_potentials_aligned": {"r²SCAN+rVV10": {"valence_band_top_eV": 0.0, "conduction_band_bottom_eV": 0.5}, "HSE06": {"valence_band_top_eV": -0.2, "conduction_band_bottom_eV": 0.67}}, "host_static_permittivity_in_r²SCAN_principal_values": [16.3, 16.3, 16.3], "r²SCAN+rVV10": {"moments_and_shares": "within VASP's atomic spheres", "by_charge": {"0": {"nearest_atoms_Å": {"Sb": [2.54, 2.68, 2.69, 2.7], "Ga": [2.6]}, "largest_move_of_a_host_atom_Å": 2.47, "the_cell's_moment_μB": 0, "highest_filled_orbital": {"eV": -0.13, "percent_on_the_guest": 1}, "lowest_empty_orbital": {"eV": 1.12, "percent_on_the_guest": 1}}}}, "HSE06": {"moments_and_shares": "Hirshfeld's and Voronoi's, in our DFT code", "by_charge": {"0": {"nearest_atoms_Å": {"Sb": [2.55, 2.7, 2.7, 2.71], "Ga": [2.62]}, "largest_move_of_a_host_atom_Å": 2.48, "the_cell's_moment_μB": 0, "highest_filled_orbital": {"eV": -0.19, "percent_on_the_guest": 2}, "lowest_empty_orbital": {"eV": 1.52, "percent_on_the_guest": 1}}}}, "DD-RSH-CAM": {"moments_and_shares": "Hirshfeld's and Voronoi's, in our DFT code", "by_charge": {"+1": {"is_settled": false, "nearest_atoms_Å": {"Ga": [2.73, 2.74, 2.74, 2.75], "Sb": [3.02, 3.03, 3.06, 3.08, 3.13, 3.13]}, "largest_move_of_a_host_atom_Å": 0.16, "the_cell's_moment_μB": 1, "moment_on_the_guest_μB": 0.26, "highest_filled_orbital": {"eV": 0.21, "percent_on_the_guest": 24}, "lowest_empty_orbital": {"eV": 0.71, "percent_on_the_guest": 25}}, "0": {"nearest_atoms_Å": {"Sb": [2.55, 2.7, 2.71, 2.71], "Ga": [2.64]}, "largest_move_of_a_host_atom_Å": 2.48, "the_cell's_moment_μB": 0, "highest_filled_orbital": {"eV": -0.15, "percent_on_the_guest": 1}, "lowest_empty_orbital": {"eV": 1.53, "percent_on_the_guest": 1}}}}}, "structure": {"host": {"relaxed_in": "r²SCAN+rVV10", "relaxed_by": "our DFT code", "cell": {"a": 6.105}, "sites": [["Ga", "4a", 0, 0, 0], ["Sb", "4c", 0.25, 0.25, 0.25]], "starting_structure": "a calculated one from the Materials Project"}, "defect_in_r²SCAN+rVV10": {"supercell_vectors_Å": [[9.157, 0.0, -9.157], [0.0, 9.157, -9.157], [9.157, 9.157, 0.0]], "the_16_nearest_atoms_from_the_guest_by_charge_Å": {"0": [["Sb", -1.46, 1.49, -1.45], ["Ga", 1.49, -1.52, 1.5], ["Sb", 1.57, 1.49, 1.58], ["Sb", 1.6, -1.57, -1.49], ["Sb", -1.49, -1.57, 1.6], ["Ga", -2.96, -0.05, -2.96], ["Ga", 0.07, 2.98, -2.96], ["Ga", -2.97, 2.98, 0.07], ["Ga", 0.08, -3.13, -2.97], ["Ga", -2.98, -3.13, 0.09], ["Ga", 3.14, 2.99, 0.07], ["Ga", 0.07, 2.99, 3.14], ["Ga", 3.15, -0.06, -2.99], ["Ga", -2.99, -0.07, 3.15], ["Ga", 3.16, 0.0, 3.16], ["Ga", 3.17, -3.16, 0.01]]}}}, "notes": {"on all the methods": ["Charges from +2 to −2 were calculated, in a supercell of 54 atoms whose images lie 12.9 Å apart. There, at one mean-value k-point, away from Γ, VASP relaxed 53 defect structures with PBEsol, and then, with r²SCAN+rVV10, the best at each charge that the defect held. A relaxation stops, often at its first step in the second functional, once it is predicted to gain under 4 meV more in the first or 8 meV in the second (16 after its first step), and that gain is counted. One that runs out of steps may have up to 50 meV left. The size correction (after Kumagai and Oba) uses a static permittivity of 16.3. Across a direct gap of only 0.53 eV that permittivity may be too large, and so the correction too small. Of the structures in PBEsol, 36 began from random places, at charges of +2, +1 and 0, and one of these came to no usable end. Where PBEsol left other forms near the best there, the lowest few were relaxed in r²SCAN+rVV10 too. Last, three in PBEsol began from the best structure of a nearby charge. That stage found no clearly lower state that is counted. Since the first supercell's size can decide between close structures, two more of them, at a charge of +2, were relaxed in r²SCAN+rVV10 in a larger one too. No clearly lower state came of that. After all that, two more structures were supplied, since other runs of ours suggested a lower state or a further stable charge. At +1 and 0 there were two that we had reached by relaxations, at this charge or others, from a structure that a separate search of ours by DFT had found for the same defect in another supercell. Each was relaxed in r²SCAN+rVV10 in the first supercell and, if it was sound there, in the larger one, which decides. That lowered r²SCAN+rVV10's own state by 0.48 eV at 0. At +1 it came to no usable end in r²SCAN+rVV10. Each form that we had reached so was also tried in PBEsol at any nearby charge where it seemed promising, and only the best were supplied.", "No sure result came of the search for a distortion that traps an electron at a charge of +2, so a lower state at a charge of +1 may have been missed.", "But for what was supplied, only its likeliest places and some random ones were calculated, so a lower one may have been missed.", "A guest that takes a host atom's site, and leaves that atom between the others, can count as this defect too, but the search often misses such forms. The values aren't compared with those of the two as separate defects, which may cost less.", "At a charge of 0 it has in effect taken one Ga's site in the first supercell, so the atom without a site is the host's.", "Only the nearest neighbours are listed, so longer bonds may be left out.", "Every value leaves out spin–orbit coupling, which in r²SCAN+rVV10 narrows the host's gap by 0.22 eV (42%).", "The host was relaxed with its symmetry kept. On a coarser k-mesh that both codes took, VASP's gap with the supercell's PAW files differs from our DFT code's in HSE06 by +0.007 eV (+0.8%), and in DD-RSH-CAM by +0.060 eV (+5.9%). The conduction-band bottom is set by our DFT code's gap, so depths below it from VASP's cells would change by as much against VASP's own.", "DD-RSH-CAM's share of exact exchange comes from the electronic permittivity in r²SCAN, and wasn't made self-consistent. Fitted to the screening in the random-phase approximation on r²SCAN's bands, its inverse range is 1.16 Å⁻¹.", "The search can still miss a lower structure. In 91 settled defects of a random sample, twelve further random starting structures at each charge that they held lowered the least energy at some Fermi level by over 0.1 eV in 11, in r²SCAN's first supercell. The median of those falls was 0.4 eV (17% of the gap), and the largest 1.9 eV. Counting unstable charges too, 27 of 424 states fell by over 0.1 eV. This record's values include no such further random structures.", "To scale any error here, 0.1 eV is 11% of this crystal's gap in HSE06. The tests and other runs of ours that the methods' notes cite mostly used earlier builds of the programs."], "on r²SCAN+rVV10": ["Aligned by the mean electrostatic potential, HSE06's valence-band top lies 0.20 eV below r²SCAN+rVV10's, and its conduction-band bottom 0.18 eV above r²SCAN+rVV10's, whose gap is 0.50 eV with the supercell's settings. Unless it is said below, a deep level stays put while those edges move, so its depth changes by that edge's shift.", "With r²SCAN+rVV10, VASP also relaxed the states that are stable or nearly so in a larger supercell, of 128 atoms whose images lie 17.3 Å apart, and corrected them likewise. That changed their energies by +0.09 eV at +2, +0.04 eV at +1 and +0.02 eV at 0. In that cell they and the perfect crystal were last relaxed with four k-points in place of one, which by itself changed their energies by up to 0.03 eV, except that a state with a trapped or a widely spread carrier kept one, and takes that change from a state without it. The results include those changes, while the structures are the first cell's. Any other charge takes the change of the nearest one that was repeated. Counting from the valence-band top, the first cell alone gave no level in the gap.", "The defect is neutral at every Fermi level, with no level in the gap. No positive state was found to be stable in the gap (though the crossing (+2/0) lies only 0.05 eV inside the valence band).", "At a charge of 0, it has 4 Sb at 2.54 to 2.70 Å and 1 Ga at 2.60 Å, and one Ga atom has moved 2.5 Å away from it.", "At a charge of +2 it or the atoms near it can rearrange, but the best such structure that was found misses being stable by 0.11 eV where it comes nearest: it has 3 Ga at 2.65 to 2.69 Å and 3 Sb at 2.67 Å.", "These further numbers aren't settled. At a charge of +1 the search for a trapped electron found one that is bound by 0.76 eV, but its level reached the gap's other edge, where this method can't follow it.", "At a charge of +1, where it isn't stable, the last carriers may be the band's own, which only so small a cell holds near the defect.", "The chemical potentials rest on energies at 0 K in r²SCAN+rVV10, by our DFT code, of the elements, the host and any competing phases, each relaxed within its symmetry and searched for lower magnetic states in small cells. Those phases were picked from lists of known and predicted crystals by earlier calculations and learned potentials' estimates, so one may have been missed. Unmeasured cells that seem to be only the host with a little of the guest weren't counted."], "on HSE06": ["Our DFT code then relaxed the perfect cell and five of the defect's structures in HSE06, on the same lattice but without dispersion forces. The perfect cell's atoms hardly moved. The valence-band top is the perfect cell's highest level, moved by HSE06's step from its k-point to the true top, and the gap of 0.9 eV is HSE06's by our DFT code.", "At each structure's end our DFT code searched for a lower electronic state, with the net spin free. The atoms were held in that search, so it can miss a state that is lower only once they have moved. For the states that count it found none more than 0.03 eV lower.", "Last, this hybrid relaxed the defect straight from each supplied structure. At 0 that gave the state that counts, whose gain on relaxing is from there. At +1 that came to no usable end.", "With r²SCAN+rVV10, VASP also relaxed the states that are stable or nearly so in a larger supercell, of 128 atoms whose images lie 17.3 Å apart, and corrected them likewise. That changed their energies by +0.09 eV at +2, +0.04 eV at +1 and +0.02 eV at 0. In that cell they and the perfect crystal were last relaxed with four k-points in place of one, which by itself changed their energies by up to 0.03 eV, except that a state with a trapped or a widely spread carrier kept one, and takes that change from a state without it. HSE06 wasn't run in that cell, and its energies at those charges are given the same changes. Any other charge takes the change of the nearest one that was repeated.", "The defect is neutral at every Fermi level, with no level found in the gap. No positive state was found to be stable in the gap (though the crossing (+1/0) lies only 0.09 eV inside the valence band). No negative state was found to be stable in the gap.", "Counting from the valence-band top, the study from r²SCAN+rVV10's energies, in the same gap, has no level in the gap.", "At a charge of 0, it has 4 Sb at 2.55 to 2.71 Å and 1 Ga at 2.62 Å, and one Ga atom has moved 2.5 Å away from it.", "At a charge of +2 it can rearrange, but the best such structure that was found misses being stable by 0.09 eV where it comes nearest: it has 3 Ga at 2.66 to 2.70 Å and 3 Sb at 2.67 Å.", "The defect's own relaxation in HSE06 gained 0.01 eV at +2, 0.01 eV at +1 and 0.01 eV at 0."], "on DD-RSH-CAM": ["Our DFT code then relaxed the perfect cell and five of the defect's structures in DD-RSH-CAM, on the same lattice but without dispersion forces. The perfect cell's atoms hardly moved. The valence-band top is the perfect cell's highest level, moved by DD-RSH-CAM's step from its k-point to the true top, and the gap of 1.0 eV is DD-RSH-CAM's by our DFT code. DD-RSH-CAM's share of exact exchange falls from 100% at short range to 7% at long range, which is the inverse of the crystal's electronic permittivity, and is half way between at 0.4 Å.", "A charge of +1 isn't counted, since its last carriers may belong to the host, and stay near the defect only in so small a cell. But it may be a real state of the defect.", "At each structure's end our DFT code searched for a lower electronic state, with the net spin free. The atoms were held in that search, so it can miss a state that is lower only once they have moved. For the states that count it found none more than 0.03 eV lower.", "Last, this hybrid relaxed the defect straight from each supplied structure. At 0 that gave the state that counts, whose gain on relaxing is from there. At +1 that came to no usable end.", "With r²SCAN+rVV10, VASP also relaxed the states that are stable or nearly so in a larger supercell, of 128 atoms whose images lie 17.3 Å apart, and corrected them likewise. That changed their energies by +0.09 eV at +2, +0.04 eV at +1 and +0.02 eV at 0. In that cell they and the perfect crystal were last relaxed with four k-points in place of one, which by itself changed their energies by up to 0.03 eV, except that a state with a trapped or a widely spread carrier kept one, and takes that change from a state without it. DD-RSH-CAM wasn't run in that cell, and its energies at those charges are given the same changes. Any other charge takes the change of the nearest one that was repeated.", "As the Fermi level rises through the gap, the defect's charge seems to go from +1 to 0. (+1/0) isn't settled, and came out 0.00 eV above the valence-band top and 1.01 eV below the conduction-band bottom. No negative state was found to be stable in the gap.", "Counting from the valence-band top, the study from r²SCAN+rVV10's energies, in HSE06's gap of 0.9 eV, has no level in the gap.", "At a charge of +1, with one unpaired electron, it has 4 Ga at 2.74 Å and 6 Sb at 3.02 to 3.13 Å. At a charge of 0, it has 4 Sb at 2.55 to 2.71 Å and 1 Ga at 2.64 Å, and one Ga atom has moved 2.5 Å away from it.", "At a charge of +2 it can rearrange, but the best such structure that was found misses being stable by 0.07 eV where it comes nearest: it has 3 Ga at 2.67 to 2.70 Å and 3 Sb at 2.68 Å.", "The defect's own relaxation in DD-RSH-CAM gained 0.01 eV at +2, 0.02 eV at +1 and 0.02 eV at 0."]}, "run_times": ["HSE06 single point, with a search for lower states, in our DFT code (54 atoms): 175 s on 8 vCPUs (AMD EPYC).", "HSE06 relaxation, with a search for lower states, in our DFT code, 4 runs (54 to 55 atoms): 77 to 292 s each on 8 vCPUs (AMD EPYC).", "HSE06 band edges of the host in our DFT code (2 atoms): 7 s on 16 vCPUs (AMD EPYC).", "DD-RSH-CAM single point, with a search for lower states, in our DFT code (54 atoms): 216 s on 8 vCPUs (AMD EPYC).", "DD-RSH-CAM relaxation, with a search for lower states, in our DFT code, 4 runs (54 to 55 atoms): 134 to 431 s each on 8 vCPUs (AMD EPYC, Intel Xeon).", "DD-RSH-CAM band edges of the host in our DFT code (2 atoms): 6 s on 16 vCPUs (AMD EPYC).", "HSE06 relaxation, with a search for lower states, in our DFT code, 2 runs (55 atoms): 14 to 20 s each on one H100.", "DD-RSH-CAM relaxation, with a search for lower states, in our DFT code, 2 runs (55 atoms): 19 to 20 s each on one H100.", "HSE06 single point of a reference in our DFT code (2 atoms): 15 s on 8 vCPUs (AMD EPYC).", "r²SCAN+rVV10 single point, with a search for lower states, in our DFT code, 2 runs (54 to 55 atoms): 44 to 64 s each on 8 vCPUs (AMD EPYC, AMD EPYC 9755).", "r²SCAN+rVV10 single point of a reference in our DFT code (2 atoms): 6 s on 8 vCPUs (AMD EPYC)."]}